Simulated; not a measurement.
{"formula": "La3Y2", "space_group": "R-3m", "property": "relaxed structure and formation energy", "method": {"name": "r²SCAN", "program": "dft", "known_error": "On alloys and other crystals with few anions or none in our tests, it missed measured formation enthalpies by 0.05 eV per atom and volumes by 1.5% on average. Its competing phases and elements may have used any of our builds. Put on one zero, their energies agreed within 0.13 meV per atom in nine of ten, but about one magnetic run in fifty ended in another state."}, "notes": ["A learned potential took the relaxation's first steps, and DFT finished it. No distortion of lower symmetry was looked for, except any that an order of spins or orbitals brings, so the crystal may be unstable against one.", "The hull is built from a list of measured and predicted phases of these elements, in the same method. Most of those were relaxed by a learned potential and then loosely by DFT, which in a few left the potential's cell as it was.", "In our tests the cohesive energies of 22 transition metals missed by 0.4 eV per atom on average, and a compound carries its elements' errors in proportion.", "The states at the Fermi level are averaged over about 0.1 eV.", "A label such as La1 counts that element's sites, in the structure's order.", "The formation energy is relative to double hcp La and hcp Y (ferromagnetic in r²SCAN, unlike the real metal; the moments lower that metal by about 40 meV per Y atom).", "Our list of phases has no other structure of this formula, so none was compared.", "r²SCAN can give a metal moments that are too large, or that the real one lacks, and can choose the wrong order."], "caution": "Some of these results are doubtful; see the notes after them.", "values": {"formation_energy_eV_per_atom": 0.013, "energy_above_hull_meV_per_atom": 13, "cohesive_energy_eV_per_atom": 3.99, "band_gap_eV": 0.0, "states_at_fermi_level_per_eV_per_atom": 1.06, "unenhanced_sommerfeld_coefficient_mJ_per_K2_per_mol_of_atoms": 2.5, "density_g_per_cm3": 5.44, "volume_Å3_per_atom": 36.3, "magnetic_order": "ferromagnetic", "kind_of_order_is_decided_in_this_method": false, "net_moment_μB_per_formula_unit": 0.73, "dimensions_of_bonding": 3, "is_polar": false, "nearest_neighbours_Å": {"La–Y": 3.68}, "neighbours": {"La1": "6 Y at 3.68 Å and 6 La at 3.73 Å [cuboctahedron]", "La2": "3 Y at 3.69 Å and 9 La (6 at 3.73 and 3 at 3.76 Å) [cuboctahedron]", "Y": "6 La (3 at 3.68 and 3 at 3.69 Å) and 6 Y at 3.73 Å [cuboctahedron]"}, "lowest_mixture_of_other_formulas": [{"formula": "La", "share_of_atoms": 0.6}, {"formula": "Y", "share_of_atoms": 0.4}], "energy_above_that_mixture_meV_per_atom": 13}, "structure": {"cell": {"a": 3.735, "c": 45.076}, "sites": [["La", "3a", 0, 0, 0], ["La", "6c", 0, 0, 0.2008], ["Y", "6c", 0, 0, 0.3995]], "relaxed_in": "r²SCAN", "before_relaxation": {"source": "a calculated one from the Alexandria database", "space_group": "R-3m", "cell": {"a": 3.675, "c": 44.809}, "sites": [["La", "3a", 0, 0, 0], ["La", "6c", 0, 0, 0.201], ["Y", "6c", 0, 0, 0.3992]]}}, "notes_on_the_results": {"notes": ["A rougher run with slight opposed spins ended close enough in energy to parallel spins that those may not be the lowest, so the kind of order isn't decided.", "The relaxed crystal is itself among the listed phases, one from Alexandria.", "In its magnetic order, a distortion shifts atoms by up to 0.02 Å, which is averaged out in the structure that is given."]}, "run_times": {"relaxation_and_ground_state": ["The learned potential PET-MAD, first guess at the structure, which DFT may not use (5 atoms): 13 s on 4 vCPUs (Intel Xeon).", "r²SCAN single point, 7 runs: from 7 s (5 atoms, 200 k-points, light settings) to 42 s (10 atoms, 100 k-points, spin-polarised, light settings) on 4 vCPUs (AMD EPYC), summing to 2.8 min.", "r²SCAN single point, 4 runs (10 atoms, 100 k-points, spin-polarised, light settings): 12 to 16 s each on 16 vCPUs (AMD EPYC), summing to 56 s.", "r²SCAN relaxation, 4 runs (5 atoms, spin-polarised): from 17 s (200 k-points, 5 steps) to 37 s (675 k-points, 4 steps) on 16 vCPUs (AMD EPYC), summing to 1.7 min.", "r²SCAN single point with band energies (5 atoms, 675 k-points, bands at 160 k-points, spin-polarised): 38 s on 16 vCPUs (AMD EPYC).", "Together these used 64 vCPU-minutes."]}}